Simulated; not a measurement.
{"formula": "Co8Ni3", "space_group": "C2/m", "property": "electric field gradients and quadrupole couplings", "method": {"name": "r²SCAN", "program": "our DFT code", "known_error": "In our tests on 74 crystals, none a known magnet or with a U, 83 quadrupole couplings lay typically 10% from the measured ones, but small ones can be far off, and in four salts with nearly degenerate d orbitals Fe's Mössbauer splittings were mostly 1.6 to 3 times too large."}, "notes": ["The gradients are for atoms at rest. Vzz is the tensor's principal value of largest size. A coupling is the size of eQVzz/h, for the isotope's tabulated quadrupole moment Q (Stone, IAEA, INDC(NDS)-0833, 2021). A site's number counts its element's sites in the structure's order.", "The gradients are those of the magnetic state, whose order, uneven filling of the orbitals or slight distortion can give a site a gradient or an asymmetry that the structure's symmetry forbids. Where it makes a site's atoms differ, the largest is given. An NQR line leaves out the hyperfine field of that order, which would split it.", "The remaining notes are on the crystal's structure and ground state.", "r²SCAN puts the magnetic metals Cr, Fe and Co too low in energy beside many of their compounds, so one that has been made can seem unstable, most of all where that element is among its competing phases.", "r²SCAN can give a metal moments that are too large, or that the real one lacks, and can choose the wrong order."], "caution": "Some of these results are doubtful; see the notes after them.", "structure": {"cell": {"a": 7.753, "b": 3.534, "c": 8.907, "beta": 105.88}, "sites": [["Co", "4i", 0.1819, 0, 0.2733], ["Co", "4i", 0.2726, 0, 0.9088], ["Co", "4i", 0.3627, 0, 0.5452], ["Co", "4i", 0.4536, 0, 0.1819], ["Ni", "2a", 0, 0, 0], ["Ni", "4i", 0.0902, 0, 0.6353]], "relaxed_in": "r²SCAN", "starting_structure": "a calculated one from the Alexandria database"}, "values": {"sites": {"Co1": {"Vzz_1e21_V_per_m2": 1.06, "asymmetry": 0.45, "Vzz_axis": "at 56° to its shortest bond (to Co)", "isotope": "59Co", "quadrupole_coupling_size_MHz": 10.7, "highest_NQR_line_MHz": 2.25}, "Co2": {"Vzz_1e21_V_per_m2": 0.23, "asymmetry": 0.88, "Vzz_axis": "along its bonds to Co and Ni", "isotope": "59Co", "quadrupole_coupling_size_MHz": 2.34, "highest_NQR_line_MHz": 0.459}, "Co3": {"Vzz_1e21_V_per_m2": -0.77, "asymmetry": 0.88, "Vzz_axis": "along b", "isotope": "59Co", "quadrupole_coupling_size_MHz": 7.86, "highest_NQR_line_MHz": 1.54}, "Co4": {"Vzz_1e21_V_per_m2": 1.62, "asymmetry": 0.16, "Vzz_axis": "at 42° to its shortest bond (to Co)", "isotope": "59Co", "quadrupole_coupling_size_MHz": 16.5, "highest_NQR_line_MHz": 3.52}, "Ni1": {"Vzz_1e21_V_per_m2": 0.43, "asymmetry": 0.51, "isotope": "61Ni", "quadrupole_coupling_size_MHz": 1.68, "highest_NQR_line_MHz": 0.874}, "Ni2": {"Vzz_1e21_V_per_m2": 0.34, "asymmetry": 0.33, "isotope": "61Ni", "quadrupole_coupling_size_MHz": 1.33, "highest_NQR_line_MHz": 0.679}}}, "ground_state": {"method": "r²SCAN", "program": "our DFT code", "energy_above_hull_meV_per_atom": 22, "magnetic_order": "ferromagnetic"}, "notes_on_the_results": {"notes": ["At Co2, a coarser mesh of k-points changes the gradient by 13%.", "By Löwdin's projections, Co1's d orbitals hold 7.75 electrons, and dxy + dx²−y² − (dxz + dyz)/2 − dz² is +0.05, with z along the axis of Vzz; Co3's d orbitals hold 7.74 electrons, and dxy + dx²−y² − (dxz + dyz)/2 − dz² is −0.03, with z along the axis of Vzz; Co4's d orbitals hold 7.76 electrons, and dxy + dx²−y² − (dxz + dyz)/2 − dz² is +0.07, with z along the axis of Vzz. These counts move charge from anions to cations, so they compare only between sites with like neighbours, and to about 0.03 electron. A positive imbalance makes Vzz more positive, but uneven p orbitals, which aren't counted, often outweigh it.", "The gradient at Ni1 and Ni2 is less sure than the known error says. In our repeats of gradients over 0.3 × 10²¹ V/m² that passed our other checks, our DFT code's and VASP's sizes differed by over a quarter at 17 of 48 sites of Ni and 12 of 44 of Ir, against 4% of all others.", "At Ni1 and Ni2, a coarser mesh of k-points may change the gradient by up to a quarter, or by 0.04 × 10²¹ V/m² where it is small.", "Where the asymmetry is near 1, Vzz's sign and axis say little."]}, "run_times": {"this_property": ["Our DFT code, r²SCAN single point with electric field gradients, 2 runs (11 atoms, spin-polarised): 89 s (800 k-points) and 3.5 min (1,728 k-points) on 16 vCPUs (AMD EPYC).", "Our DFT code, r²SCAN single point (11 atoms, 800 k-points, spin-polarised): 1.8 min on 16 vCPUs (AMD EPYC).", "Together these used 1.8 vCPU-hours."]}}